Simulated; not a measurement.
{"formula": "BaPtAuSb2", "space_group": "P2_1/m", "property": "Mössbauer parameters", "of": {"nucleus": "121Sb"}, "method": {"name": "r²SCAN+rVV10", "program": "dft", "known_error": "In our tests its isomer shifts missed 16 measured ones by 0.5 mm/s on average, and its quadrupole couplings missed 83 measured ones of various elements, three of them Sb's, by 10% in the median."}, "notes": ["The parameters are for atoms at rest. Velocities are for the γ ray of 37.13 keV. The coupling is eQVzz, for the ground level's tabulated quadrupole moment Q of −543 mb (Stone, IAEA, INDC(NDS)-0833, 2021). A site's number counts its element's sites in the structure's order.", "The isomer shift is against InSb, from the density at the nucleus by a straight line that is fitted to the measured shifts of 16 sites. In our tests that line put InSb itself at +0.47 mm/s, and not at zero. How well it ranks similar crystals hasn't been tested.", "Spin–orbit coupling is left out, which can move the gradients at and beside Pt, Au and Sb. In our tests it moved some heavy elements' by next to nothing, and Bi's in Bi₂Se₃ by over half."], "caution": "Some of these results are doubtful; see the notes after them.", "values": {"sites": {"Sb1": {"isomer_shift_mm_per_s": 0.42, "quadrupole_coupling_mm_per_s": 0.8, "Vzz_1e21_V_per_m2": -1.83, "asymmetry": 0.09, "Vzz_axis": "at 38° to its shortest bond (to Pt)"}, "Sb2": {"isomer_shift_mm_per_s": -0.36, "quadrupole_coupling_mm_per_s": 7.04, "Vzz_1e21_V_per_m2": -16.0, "asymmetry": 0.03, "Vzz_axis": "along c"}}, "mean_isomer_shift_mm_per_s": 0.03}, "structure": {"cell": {"a": 4.83, "b": 4.82, "c": 10.712, "beta": 90.67}, "sites": [["Ba", "2e", 0.2448, 0.25, 0.2477], ["Pt", "2e", 0.2518, 0.25, 0.614], ["Au", "2e", 0.7778, 0.25, 0.0001], ["Sb", "2e", 0.2728, 0.25, 0.8622], ["Sb", "2e", 0.7493, 0.25, 0.5001]], "relaxed_in": "r²SCAN+rVV10", "starting_structure": "a calculated one, made by putting other elements into a structure from the Materials Project or the Crystallography Open Database and relaxing it with the learned potential PET-OMat"}, "ground_state": {"method": "r²SCAN+rVV10", "program": "dft", "energy_above_hull_meV_per_atom": 4, "magnetic_order": "none"}, "notes_on_the_results": {"notes": ["At Sb1, a coarser mesh of k-points changes the quadrupole coupling by 0.11 mm/s.", "By Löwdin's projections, Sb1's valence shell holds 1.63 s and 3.65 p electrons, of which the p orbital along the axis of Vzz holds 1.22 electrons, and the two across it 1.21 each on average; Sb2's valence shell holds 1.64 s and 3.31 p electrons, of which the p orbital along the axis of Vzz holds 1.22 electrons, and the two across it 1.05 each on average. These counts move charge from anions to cations, so they compare only between sites with like neighbours, and to about 0.03 electron. In our tests an imbalance of under 0.2 electron followed the gradient poorly. In a few test crystals an s electron was worth about −19 mm/s of shift, and a p electron +1."]}, "run_times": {"this_property": ["r²SCAN+rVV10 single point with electric field gradients, 2 runs (10 atoms): 29 s (770 k-points) and 49 s (1,584 k-points) on 16 vCPUs (AMD EPYC).", "r²SCAN+rVV10 single point (10 atoms, 360 k-points): 22 s on 16 vCPUs (AMD EPYC).", "Together these used 27 vCPU-minutes."]}}